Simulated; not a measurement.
{"material": "amorphous Ge₄₄S₃₂Te₂₄", "family": "selector and phase-change alloys", "design": {"base": "Ge", "second": "Te", "second_percent": 24, "third": "S", "third_percent": 32, "fourth": null, "fourth_percent": 0}, "nominal_atomic_percent": {"Ge": 44.0, "S": 32.0, "Te": 24.0}, "method": "One cell of this glass, which learned potentials quenched from the melt and DFT then relaxed. One cell's values scatter about the glass's. The melts were cooled under a load, which was chosen to bring six trial glasses near their measured densities. So fast a quench leaves more disorder than a real glass has, and the composition may really crystallise or unmix. VASP then calculated the cells in r²SCAN+rVV10 at one k-point, without spin. A cell counts as relaxed if no force is over 0.15 eV/Å. A learned potential proposes how the ions follow a strain or a field, and directions in which it slides are pinned. That can leave one cell's modulus a fifth too high. The moduli are Voigt's averages, an upper bound. Neighbours are counted within 0.4 Å of the sum of their covalent radii but not across four-membered rings, and their means are over the atoms. The mean bond length averages each kind of bond's median. The formation energy is from the elements' crystals and molecules, whose runs had their own cutoff and k-meshes, with no correction. The electrons' responses are plain r²SCAN's. The spectrum is of independent electrons on a finer mesh, with the empty bands raised by HSE06's shift. Tauc's line is fitted where α is 100,000 to 400,000 per cm. The index is at 1550 nm, from that spectrum alone. The index leaves out the defects' absorption, below the Tauc gap or under 0.25 eV in r²SCAN. A nearly gapless cell's index can be a fifth from the others'.", "check_against_measurements": {"summary": "Against measurements on chalcogenide films and glasses, this method's mean error, and its root-mean-square error in a change, were: density 3% low and 4% (32 cases, and 1 with no value); Young's modulus 14% low and 20% (32 cases); index 7% high and 11% (18 cases); dielectric constant κ 4% high and 24% (8 cases, and 2 with no value); Tauc gap 22% low and 29% (27 cases). Over amorphous materials of all sorts, they were 1% high and 2% for 50 bond lengths, and 1% high and 13% for 53 coordination numbers. Between like materials the Tauc gap did no better than predicting no change. There were too few cases to judge dielectric constant κ. No formation energy or thermal conductivity was compared.", "properties": {"density": {"bar": "met", "least_change_taken_as_resolved": "10%"}, "Young's modulus": {"bar": "missed, with an error in a change of 20%, against a bar of 13% and 44% for predicting no change", "least_change_taken_as_resolved": "22%"}, "refractive index": {"bar": "missed, with an error in a change of 11%, against a bar of 3.5% and 22% for predicting no change", "least_change_taken_as_resolved": "13%"}, "mean bond length": {"bar": "missed, with an error in a change of 2.7% among films, against a bar of 2% and 22% for predicting no change", "least_change_taken_as_resolved": "4%"}, "mean coordination number": {"bar": "missed, with an error in a change of 13% (15% among films), against a bar of 10% and 69% for predicting no change", "least_change_taken_as_resolved": "17%"}}, "failed": {"Tauc gap, between like materials": "an error in a change of 29%, against a bar of 9% and 24% for predicting no change"}}, "atoms_in_the_cell": {"Ge": 44, "S": 32, "Te": 24}, "density_g_per_cm3": 4.295, "youngs_modulus_gpa": 25.239, "mean_coordination": 2.82, "mean_bond_length_angstrom": 2.452, "formation_energy_ev_per_atom": -0.103, "static_dielectric_constant": 16.818, "refractive_index": 3.226, "tauc_gap_ev": 1.052, "bulk_modulus_gpa": 19.155, "shear_modulus_gpa": 9.856, "electronic_dielectric_constant": 9.266, "hse06_gap_between_levels_at_gamma_ev": 1.099, "failures": [], "structure_from_the_learned_potential": {"cubic_cell_side_angstrom": 14.117, "positions_angstrom": {"Ge": [[0.064, 1.66, 11.436], [7.143, 13.561, 8.751], [6.905, 12.159, 13.934], [6.959, 13.195, 4.278], [9.936, 5.839, 8.385], [13.959, 3.517, 4.312], [1.632, 12.704, 8.798], [6.107, 1.931, 0.065], [0.509, 8.473, 8.542], [13.714, 8.281, 3.017], [8.857, 9.702, 10.821], [5.362, 8.808, 2.506], [6.65, 10.259, 6.412], [3.961, 0.971, 10.096], [4.978, 4.277, 2.383], [11.875, 0.158, 1.845], [7.538, 10.077, 2.941], [7.058, 3.072, 11.463], [0.944, 12.852, 1.576], [3.266, 6.193, 9.681], [13.291, 8.247, 11.707], [10.457, 1.063, 7.867], [13.616, 2.514, 8.198], [3.685, 10.494, 5.257], [8.479, 4.396, 2.111], [3.762, 3.935, 8.755], [1.235, 1.92, 2.963], [8.863, 1.642, 6.041], [8.617, 4.918, 13.796], [12.799, 11.831, 4.426], [13.594, 0.02, 8.587], [0.108, 9.078, 6.188], [10.023, 2.1, 2.416], [9.565, 7.038, 13.007], [1.568, 7.954, 12.398], [10.657, 4.595, 5.135], [0.79, 10.562, 9.961], [7.612, 11.078, 8.53], [8.561, 9.026, 14.02], [6.623, 5.669, 8.655], [12.091, 10.815, 1.228], [5.01, 0.127, 2.907], [1.907, 5.526, 1.781], [1.909, 1.723, 0.532]], "S": [[6.715, 10.216, 10.385], [9.036, 0.61, 4.027], [12.584, 0.315, 10.62], [8.636, 3.836, 5.769], [5.365, 6.851, 10.104], [5.246, 4.61, 7.222], [9.57, 10.617, 12.734], [8.398, 10.467, 5.019], [11.437, 6.07, 6.544], [6.634, 4.962, 12.809], [0.01, 10.875, 2.616], [9.12, 7.474, 10.862], [0.342, 3.409, 10.091], [8.02, 6.951, 7.509], [11.873, 2.7, 4.74], [5.498, 13.487, 10.33], [13.847, 0.153, 3.163], [7.702, 12.201, 2.059], [11.036, 12.292, 2.796], [5.11, 11.954, 6.255], [6.625, 5.751, 2.477], [7.915, 4.073, 9.53], [2.455, 7.478, 8.053], [11.403, 3.005, 8.377], [4.589, 3.064, 10.764], [1.241, 7.923, 4.632], [6.092, 2.287, 2.524], [11.878, 13.559, 7.232], [13.056, 10.436, 11.282], [9.367, 9.154, 1.964], [9.761, 10.58, 8.98], [2.17, 5.944, 11.592]], "Te": [[1.322, 11.426, 6.087], [4.645, 13.698, 0.328], [10.239, 6.101, 3.087], [2.905, 1.643, 7.857], [12.856, 6.878, 9.542], [5.08, 8.304, 5.772], [5.974, 9.508, 13.932], [12.936, 13.009, 13.87], [8.789, 0.938, 0.142], [6.457, 1.042, 6.775], [9.987, 2.945, 12.735], [0.704, 4.275, 6.636], [2.062, 13.992, 11.53], [3.234, 5.208, 4.034], [13.771, 2.806, 13.725], [11.864, 9.338, 5.163], [2.986, 0.696, 4.443], [9.163, 0.398, 10.007], [3.862, 11.071, 2.763], [3.466, 3.994, 0.18], [2.079, 8.013, 0.894], [2.88, 9.953, 11.441], [13.458, 5.261, 2.391], [12.05, 7.248, 13.739]]}}, "structure_relaxed_by_dft": {"cubic_cell_side_angstrom": 14.122, "positions_angstrom": {"Ge": [[0.029, 1.729, 11.56], [7.079, 13.501, 8.682], [6.822, 12.185, 13.834], [7.01, 13.23, 4.038], [9.994, 5.964, 8.513], [13.89, 3.592, 4.397], [1.6, 12.804, 8.836], [5.949, 1.902, 13.806], [0.564, 8.559, 8.59], [13.697, 8.246, 3.139], [8.843, 9.683, 10.847], [5.316, 8.847, 2.512], [6.649, 10.257, 6.394], [3.964, 1.004, 9.962], [4.882, 4.209, 1.883], [11.975, 0.048, 2.133], [7.523, 10.098, 2.92], [7.455, 2.841, 11.298], [1.063, 13.035, 1.907], [3.296, 6.26, 9.802], [13.3, 8.375, 11.781], [10.432, 1.046, 7.823], [13.548, 2.58, 8.306], [3.664, 10.468, 5.306], [8.349, 4.379, 2.295], [3.784, 4.028, 8.816], [1.652, 2.497, 3.147], [8.843, 1.603, 5.979], [8.725, 4.74, 13.927], [12.857, 11.797, 4.476], [13.571, 0.072, 8.692], [0.159, 9.069, 6.211], [10.219, 1.984, 2.261], [9.537, 6.941, 13.051], [1.568, 8.143, 12.482], [10.559, 4.647, 5.137], [0.763, 10.669, 9.978], [7.614, 11.033, 8.514], [8.542, 8.955, 14.035], [6.67, 5.7, 8.683], [12.245, 10.805, 1.288], [5.097, 0.221, 2.699], [1.588, 5.438, 1.177], [1.782, 1.631, 0.764]], "S": [[6.704, 10.19, 10.377], [9.046, 0.603, 3.939], [12.58, 0.335, 10.746], [8.57, 3.791, 5.786], [5.451, 6.75, 10.266], [5.272, 4.677, 7.262], [9.541, 10.578, 12.769], [8.387, 10.515, 4.986], [11.501, 5.944, 6.633], [6.733, 4.506, 12.926], [0.098, 10.84, 2.735], [9.04, 7.447, 10.917], [0.222, 3.499, 10.22], [8.063, 6.968, 7.509], [11.824, 2.733, 4.781], [5.379, 13.396, 10.197], [13.843, 0.142, 3.45], [7.737, 12.225, 1.943], [11.049, 12.16, 2.907], [5.069, 11.9, 6.36], [6.414, 5.791, 2.082], [8.127, 4.184, 9.461], [2.576, 7.621, 8.188], [11.319, 2.983, 8.469], [4.8, 3.002, 10.605], [1.294, 7.846, 4.739], [6.134, 2.291, 2.133], [11.927, 13.592, 7.259], [13.04, 10.563, 11.301], [9.367, 9.185, 1.959], [9.761, 10.517, 8.991], [2.218, 6.093, 11.736]], "Te": [[1.33, 11.479, 6.136], [4.483, 13.498, 0.264], [9.856, 6.313, 3.314], [2.789, 1.843, 7.797], [12.889, 7.007, 9.598], [5.098, 8.277, 5.803], [5.945, 9.478, 13.95], [13.084, 13.11, 14.09], [9.1, 0.767, 14.11], [6.437, 1.002, 6.741], [10.086, 2.882, 12.559], [0.643, 4.355, 6.748], [2.079, 0.002, 11.549], [2.983, 4.898, 3.544], [13.739, 2.858, 13.867], [11.898, 9.245, 5.252], [3.112, 0.672, 4.324], [9.124, 0.308, 9.95], [3.902, 11.152, 2.823], [3.55, 3.441, 13.848], [1.95, 8.159, 0.938], [2.863, 10.126, 11.471], [13.311, 5.33, 2.536], [12.05, 7.303, 13.775]]}}, "run_times": ["melt and quench on a learned NEP in LAMMPS, and an anneal on PET-MAD-S 1.6, 6 runs (100 atoms): 924 to 1,531 s each on 4 vCPUs (AMD EPYC, Intel Xeon).", "r²SCAN+rVV10 relaxation in VASP, 6 runs (100 atoms): 394 to 1,785 s each on 16 vCPUs (AMD EPYC).", "r²SCAN response to a field in VASP, with no result: 99 s on 16 vCPUs (AMD EPYC).", "r²SCAN+rVV10 elastic constants in VASP, 6 runs (100 atoms): 879 to 1,251 s each on 16 vCPUs (AMD EPYC, Intel Xeon).", "HSE06 levels in VASP, 4 runs (100 atoms): 177 to 240 s each on 16 vCPUs (AMD EPYC).", "r²SCAN optical spectrum in VASP, 4 runs (100 atoms): 250 to 822 s each on 16 vCPUs (AMD EPYC, Intel Xeon).", "r²SCAN response to a field in VASP, 3 runs (100 atoms): 1,194 to 2,294 s each on 16 vCPUs (AMD EPYC, Intel Xeon).", "r²SCAN+rVV10 force constants in VASP, 3 runs (100 atoms): 390 to 795 s each on 16 vCPUs (AMD EPYC, Intel Xeon)."]}